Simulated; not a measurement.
{"formula": "Sc4InGaC2", "space_group": "P-6m2", "property": "Bader charges", "method": {"name": "r²SCAN, with Bader's analysis of the density", "program": "our DFT code", "known_error": "In our tests on over 100 crystals, our DFT code's and VASP's mean charges of an element differed by 0.01 e in the median, and by about 0.3 e at most, in perchlorates, where our DFT code's match a calculation with all the electrons."}, "notes": ["A Bader charge is not an oxidation state: in a salt it's usually smaller, and in an alloy it also counts how the atoms share the space.", "Our own script averages the atoms' charges, and gives any maximum of the density on a bond between two like atoms of a non-metal or metalloid to those atoms.", "Electrons between the atoms, as in an electride, count as an atom's unless the density has a maximum there."], "values": {"mean_charges_e": {"Sc": 1.64, "In": -0.98, "Ga": -1.15, "C": -2.23}, "mean_basin_volumes_Å3": {"Sc": 11.1, "In": 33.6, "Ga": 29.8, "C": 17.8}}, "structure": {"cell": {"a": 3.322, "c": 14.976}, "sites": [["Sc", "2g", 0, 0, 0.3416], ["Sc", "2h", "1/3", "2/3", 0.1773], ["In", "1a", 0, 0, 0], ["Ga", "1d", "1/3", "2/3", 0.5], ["C", "2i", "2/3", "1/3", 0.2574]], "relaxed_in": "r²SCAN", "starting_structure": "a calculated one from the Open Quantum Materials Database"}, "ground_state": {"method": "r²SCAN", "program": "our DFT code", "energy_above_hull_meV_per_atom": 52, "magnetic_order": "none"}, "run_times": {"this_property": ["Our DFT code, r²SCAN single point with Bader charges (8 atoms, 900 k-points): 28 s on 4 vCPUs (AMD EPYC)."]}}